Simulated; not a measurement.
{"formula": "Sc6RhAs2", "space_group": "P-62m", "property": "optical response and colour of a metal", "method": {"name": "r²SCAN", "program": "dft", "known_error": "In our tests on 21 metals, its reflectance near 633 nm missed the measured one by 4 percentage points in the median, but by 19 to 28 in copper, TiN and AuAl₂, and in an earlier test by 38 in VN."}, "notes": ["The spectrum is that of independent particles, without local fields or spin–orbit coupling. The free electrons' damping isn't calculated, but taken as 0.1 eV. The transitions between bands are smeared by 0.1 eV, and their lifetimes, which would smooth peaks and dips, are left out.", "A reflectance is a flat surface's at normal incidence, and the colour is that of its mirror reflection in daylight. They and ε are means over polarisations. The film is free-standing and has that mean ε, and the sunlight is AM1.5G. The sphere is far smaller than the wavelength, and a value for a range is a mean over photon energy. The dip is the lowest clear local minimum from 390 to 750 nm, and its place is only rough.", "These are the figures of the magnetic order that is given, and can change much with that order. The plasma energy and colour can be far off if the moments are false.", "The lowest plasmon is taken as the first energy at which ε₁ rises through zero with an ε₂ under 2, or under 5 if that zero is sharp. The strongest peak of energy loss can lie far higher. Over 8 eV ε₁ often grazes zero, so the plasmon can be many eV wide, and another zero could have counted. Its energy hasn't been tested against measurement.", "The remaining notes are on the crystal's structure and ground state.", "r²SCAN can give a metal moments that are too large, or that the real one lacks, and can choose the wrong order."], "structure": {"cell": {"a": 7.389, "c": 3.842}, "sites": [["Sc", "3f", 0.4084, 0, 0], ["Sc", "3g", 0.7504, 0, 0.5], ["Rh", "1a", 0, 0, 0], ["As", "2d", "1/3", "2/3", 0.5]], "relaxed_in": "r²SCAN", "starting_structure": "a calculated one from the Alexandria database"}, "values": {"unscreened_plasma_energy_of_free_electrons_eV": 2.03, "least_unscreened_plasma_energy_over_polarisations_eV": 1.33, "polarisation_of_plasmon_and_onset": "along c", "lowest_plasmon_eV": 15.38, "interband_onset_eV": null, "reflectance_percent": {"450 nm": 34, "550 nm": 34, "633 nm": 46, "650 nm": 47}, "permittivity_at_633_nm": {"ε1": -0.52, "ε2": 12}, "dip_in_reflectance": {"wavelength_nm": 520, "reflectance_percent": 33}, "interband_ε2": {"0.5 eV": 47, "0.75 eV": 40, "1 eV": 27, "1.25 eV": 27, "1.5 eV": 24, "2 eV": 11, "3 eV": 11, "5 eV": 7.8}, "plasmonic_quality_−ε1/ε2_at_633_nm": 0.05, "colour_CIELAB": {"L*": 68, "a*": 9, "b*": 4, "C*": 9}, "sunlight_absorbed_by_an_opaque_piece_percent": 50, "daylight_through_a_10_nm_film_percent": 43, "width_of_hyperbolic_range_eV": 0.0, "absorption_of_a_small_sphere_in_water_um2_per_um3": {"400 to 700 nm": 17, "700 to 1350 nm": 6.0}, "mean_interband_ε2_from_800_to_2500_nm": 33}, "ground_state": {"method": "r²SCAN", "program": "dft", "energy_above_hull_meV_per_atom": 21, "magnetic_order": "ferromagnetic"}, "notes_on_the_results": {"notes": ["The free electrons' plasma energy is 2.03 eV (1.3 across c and 3.0 along c). The plasmon is given for light polarised along c, where the crystal conducts best. That polarisation's ε₁ first rises through zero at 0.48 eV, but with an ε₂ of 56 that is too damped to count as a plasmon. The lowest zero that is sharp, or has little loss, is the plasmon at 15.38 eV.", "Up to 8 eV, the mean ε₂ of the transitions between bands has local peaks of 50 at 0.6 eV and 14 at 3.4 eV. For light polarised along c, the ε₂ of the transitions between bands is already over 1 at 0.3 eV, the lowest energy that is looked at, so no onset is given. A clear window, in which it stays under 1 just above the plasmon, is looked for only where the plasmon lies under 5 eV.", "Between 0.5 and 5 eV, a small sphere of it in water absorbs with its most prominent peak at 2.13 eV, where its cross-section for each volume is 21 μm² per μm³ and ε is 0.03 + 6.5i for the polarisation that absorbs most. By 5 eV that cross-section has risen further, to 65. The sphere's plasmon needs ε₁ near −3.5 and a small ε₂.", "From 0.57 eV to 1.51 eV, ε₁ is negative for one polarisation and positive for another, and that is the widest of several such stretches. But to count as hyperbolic it has to be larger in size than ε₂ in both, and no such range is 0.05 eV wide. Within that stretch it comes nearest at 1.35 eV, where ε is 7.0 + 29i across c and −5.3 + 22i along c."]}, "run_times": {"this_property": ["r²SCAN single point with independent-particle optics (9 atoms, 624 k-points, 148 bands, k·p interpolation between the k-points, spin-polarised): 2.9 min on 4 vCPUs (AMD EPYC)."]}}